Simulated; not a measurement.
{"formula": "SrBiO(BO3)", "space_group": "P2_1/c", "property": "relaxed structure and formation energy", "method": {"name": "r²SCAN", "program": "dft", "known_error": "On oxides and halides in our tests, it missed measured formation enthalpies by 0.07 eV per atom and volumes by 1% on average. Its competing phases and elements may have used any of our builds. Put on one zero, their energies agreed within 0.13 meV per atom in nine of ten, but about one magnetic run in fifty ended in another state."}, "notes": ["A learned potential took the relaxation's first steps, and DFT finished it. No distortion of lower symmetry was looked for, except any that an order of spins or orbitals brings, so the crystal may be unstable against one.", "The values with spin–orbit coupling rest on a further run, with no atom moved. All the others leave it out. In our tests on four compounds of Pb, formation energies lay 0.12 eV per atom below measured enthalpies on average without the coupling, and 0.03 below with it.", "The hull is built from a list of measured and predicted phases of these elements, in the same method. Most of those were relaxed by a learned potential and then loosely by DFT, which in a few left the potential's cell as it was.", "Without spin–orbit coupling, which lowers free atoms of Tl, Pb, Bi and Po, the cohesive energy is too high.", "A label such as O1 counts that element's sites, in the structure's order.", "Our list of phases has no other structure of this formula, so none was compared.", "With spin–orbit coupling a gap in r²SCAN is usually too narrow, so it needn't be nearer the real one than the gap without."], "values": {"formation_energy_eV_per_atom": -2.411, "energy_above_hull_meV_per_atom": 0, "cohesive_energy_eV_per_atom": 5.5, "band_gap_eV": 3.96, "gap_is_direct": false, "least_direct_gap_eV": 4.02, "density_g_per_cm3": 6.12, "volume_Å3_per_atom": 14.4, "magnetic_order": "none", "formation_energy_with_spin_orbit_eV_per_atom": -2.346, "band_gap_with_spin_orbit_eV": 3.55, "least_direct_gap_with_spin_orbit_eV": 3.6, "dimensions_of_bonding": 3, "is_polar": false, "nearest_neighbours_Å": {"B–O": 1.37, "Bi–O": 2.17, "Sr–O": 2.49}, "neighbours": {"Sr": "7 O at 2.49 to 2.66 Å", "Bi": "6 O at 2.17 to 2.67 Å", "B": "3 O (1 at 1.37, 1 at 1.39 and 1 at 1.40 Å)", "O1": "2 Bi at 2.17 Å (104° apart) and 2 Sr at 2.49 and 2.66 Å", "O2 and O3": "1 B at 1.39 to 1.40 Å, 1 Bi at 2.37 to 2.42 Å and 2 Sr at 2.54 to 2.61 Å", "O4": "1 B at 1.37 Å, 1 Sr at 2.58 Å and 2 Bi at 2.63 and 2.67 Å"}, "shortest_distances_of_other_pairs_Å": {"Sr–B": 2.98, "Bi–Bi": 3.41, "Sr–Sr": 3.53, "Sr–Bi": 3.73}, "lowest_mixture_of_other_formulas": [{"formula": "SrBi2O(BO3)2", "space_group": "P6_3/m", "share_of_atoms": 0.429, "formation_energy_eV_per_atom": -2.243, "structure_is_from": "the Materials Project"}, {"formula": "Sr3(BO3)2", "space_group": "R-3c", "share_of_atoms": 0.393, "formation_energy_eV_per_atom": -3.097, "structure_is_from": "the Materials Project"}, {"formula": "Bi2O3", "space_group": "P2_1/c", "share_of_atoms": 0.179, "formation_energy_eV_per_atom": -1.284, "structure_is_from": "the Materials Project"}], "energy_above_that_mixture_meV_per_atom": -4}, "structure": {"cell": {"a": 7.743, "b": 6.599, "c": 11.046, "beta": 134.41}, "sites": [["Sr", "4e", 0.0371, 0.0314, 0.3213], ["Bi", "4e", 0.3077, 0.0168, 0.145], ["B", "4e", 0.4856, 0.2487, 0.4684], ["O", "4e", 0.0184, 0.6431, 0.5949], ["O", "4e", 0.2814, 0.2366, 0.7942], ["O", "4e", 0.2882, 0.7066, 0.4682], ["O", "4e", 0.4568, 0.1866, 0.5716]], "relaxed_in": "r²SCAN", "before_relaxation": {"source": "a guess, made by putting other elements into another crystal's structure, and relaxing or resizing it with learned potentials", "space_group": "P2_1/c", "cell": {"a": 7.766, "b": 6.592, "c": 11.032, "beta": 134.41}, "sites": [["Sr", "4e", 0.0372, 0.033, 0.3211], ["Bi", "4e", 0.3079, 0.0168, 0.1451], ["B", "4e", 0.4848, 0.2493, 0.4684], ["O", "4e", 0.0189, 0.6416, 0.5962], ["O", "4e", 0.2819, 0.2351, 0.7941], ["O", "4e", 0.2892, 0.7079, 0.4673], ["O", "4e", 0.4543, 0.1889, 0.571]]}}, "notes_on_the_results": {"notes": ["Through its 7 O, Sr shares faces with 2 Sr, edges with 3 Bi and 1 B, and corners with 4 Bi and 3 B. Through its 6 O, Bi shares edges with 3 Sr and 1 Bi, and corners with 4 Sr, 2 Bi (Bi–O–Bi 96°) and 4 B. Through its 3 O, B shares an edge with 1 Sr, and corners with 3 Sr and 4 Bi.", "The formation energy is relative to fcc Sr (ferromagnetic in r²SCAN, unlike the real metal; the moments lower that metal by about 8 meV per Sr atom), rhombohedral Bi, α-rhombohedral B and O₂ molecules.", "The relaxed crystal is itself among the listed phases, one built by analogy with a form of PbBiBO₄.", "No moments survive from a start with parallel spins.", "The band gap is indirect, from a point near k = (0, 0.33, 0) to the zone-boundary point k = (0.5, 0, 0). The least direct gap lies at a point near k = (0, 0.26, 0). Here k is in the reciprocal axes of the conventional cell.", "Without spin–orbit coupling, a wide gap in r²SCAN of an oxide of Bi is typically within about 10% of the measured edge of absorption."]}, "run_times": {"relaxation_and_ground_state": ["The learned potential PET-MAD, first guess at the structure, which DFT may not use (28 atoms): 13 s on 4 vCPUs (Intel Xeon).", "r²SCAN single point, 2 runs (28 atoms): 12 s (96 k-points) and 13 s (24 k-points, spin-polarised) on 16 vCPUs (AMD EPYC).", "r²SCAN single point (28 atoms, 3×3×3 k-mesh): 18 s on 4 vCPUs (AMD EPYC).", "r²SCAN relaxation (28 atoms, 24 k-points, 7 steps): 13 s on 16 vCPUs (AMD EPYC).", "r²SCAN single point with band energies, 2 runs (28 atoms, 24 k-points): 10 s (bands at 47 k-points) and 10 s (bands at 15 k-points) on 16 vCPUs (AMD EPYC).", "r²SCAN+SOC single point with band energies, 2 runs (28 atoms, 3×3×3 k-mesh): 24 s (bands at 13 k-points) and 27 s (with a search for the band edges over many further k-points) on 16 vCPUs (AMD EPYC).", "Together these used 31 vCPU-minutes."]}}